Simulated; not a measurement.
{"material": "amorphous Si₆₀La₃₀P₁₀ oxide", "family": "silicate glasses and oxynitrides", "design": {"base": "Si", "second": "P", "second_percent": 10, "third": "La", "third_percent": 30, "fourth": null, "fourth_percent": 0, "nitrogen": 0}, "nominal_atomic_percent": {"La": 10.34, "O": 65.52, "P": 3.45, "Si": 20.69}, "method": "The learned potential PET-MAD-S 1.6 cooled 6 melts of about 102 atoms (starting temperature 3500 to 4300 K) at 77 to 94 K/ps, with its pressure corrected to DFT's, to 45% of their starting temperature, and then to 300 K in a few ps. r²SCAN+rVV10 then relaxed each glass's atoms and volume at 0 K. Springs kept the hot anions from pairing. So fast a quench leaves more disorder than a real glass has, and the composition may really crystallise or unmix. VASP then calculated the cells in r²SCAN+rVV10 at one k-point, without spin. A cell counts as relaxed if no force is over 0.15 eV/Å. A learned potential proposes how the ions follow a strain or a field, and directions in which it slides are pinned. That can leave one cell's modulus a fifth too high. The moduli are Voigt's averages, an upper bound. Neighbours are counted within 1.32 times the cation's usual distance to its three nearest anions, and their means are over the cations. The mean bond length averages each kind of bond's median. The formation energy is from the elements' crystals and molecules, whose runs had their own cutoff and k-meshes, with no correction. ε∞ and the Born charges are plain r²SCAN's. The spectrum is VASP's r²SCAN+U, with a U of 3 eV on La's 4f shell, in Dudarev's form. It is of independent electrons on a 2×2×2 mesh, with the empty bands raised by HSE06's shift from r²SCAN+U's levels. Tauc's line is fitted where α is 30,000 to 200,000 per cm, and no gap is given where it ends well below the cells' lowest transitions. The index is at 633 nm, from ε∞ in a finite field, with that spectrum's dispersion.", "check_against_measurements": {"summary": "Against measurements on dense films and bulk glasses of oxides and oxynitrides, this method's mean error, and its root-mean-square error in a change, were: density 1% low and 5% (45 cases); Young's modulus 18% low and 21% (29 cases); index 1% high and 3% (34 cases); dielectric constant κ 3% low and 37% (76 cases); Tauc gap 13% low and 23% (31 cases, and 1 with no value). Over amorphous materials of all sorts, they were 1% high and 2% for 50 bond lengths, and 1% high and 13% for 53 coordination numbers. No formation energy or thermal conductivity was compared. Those cases had no U on La, so the Tauc gap and the index with it haven't been compared with measurements.", "properties": {"density": {"bar": "met", "least_change_taken_as_resolved": "12%"}, "Young's modulus": {"bar": "missed, with an error in a change of 21% (23% among films), against a bar of 11% and 64% for predicting no change", "least_change_taken_as_resolved": "26%"}, "refractive index": {"bar": "missed, with an error in a change of 4.1% among films, against a bar of 3.5% and 19% for predicting no change", "least_change_taken_as_resolved": "7%"}, "dielectric constant κ": {"bar": "missed, with an error in a change of 37% (45% among films), against a bar of 15% and 90% for predicting no change", "least_change_taken_as_resolved": "57%"}, "Tauc gap": {"bar": "missed, with an error in a change of 23%, against a bar of 9% and 39% for predicting no change", "least_change_taken_as_resolved": "26%"}, "mean bond length": {"bar": "missed, with an error in a change of 2.7% among films, against a bar of 2% and 22% for predicting no change", "least_change_taken_as_resolved": "4%"}, "mean coordination number": {"bar": "missed, with an error in a change of 13% (15% among films), against a bar of 10% and 69% for predicting no change", "least_change_taken_as_resolved": "17%"}}}, "known_limit": "In the comparison with measurements, five of nine films with much La or Zr had a calculated κ of 1.6 to 1.8 times the measured one, though two of LaLuO₃ had a third too little. So a rise in κ that comes from adding either may not be real.", "density_g_per_cm3": {"mean": 3.702, "standard_error": 0.05, "cells": 6}, "youngs_modulus_gpa": {"mean": 65.706, "standard_error": 2.707, "cells": 6}, "refractive_index": {"mean": 1.662, "standard_error": 0.007, "cells": 4}, "static_dielectric_constant": {"mean": 8.652, "standard_error": 0.123, "cells": 4}, "tauc_gap_ev": {"mean": 6.668, "standard_error": 0.056, "cells": 4}, "mean_coordination": {"mean": 4.943, "standard_error": 0.023, "cells": 6}, "mean_bond_length_angstrom": {"mean": 2.007, "standard_error": 0.007, "cells": 6}, "formation_energy_ev_per_atom": {"mean": -3.17, "standard_error": 0.011, "cells": 6}, "reuss_lower_bound_on_youngs_modulus_gpa": 53.97, "neighbours": {"La": {"O": {"number": 7.111, "median_distance_angstrom": 2.527}}, "O": {"La": {"number": 1.123, "median_distance_angstrom": 2.527}, "P": {"number": 0.211, "median_distance_angstrom": 1.537}, "Si": {"number": 1.268, "median_distance_angstrom": 1.625}}, "P": {"O": {"number": 4.0, "median_distance_angstrom": 1.537}}, "Si": {"O": {"number": 4.016, "median_distance_angstrom": 1.625}}}, "spectrum": {"note": "Near and below the gap it includes the defect states that so fast a quench leaves.", "photon_energy_ev": [5.7, 6.2, 6.7, 7.2, 7.7, 8.2, 8.7, 9.2, 9.7], "epsilon_2": [0.0, 0.011, 0.044, 0.184, 0.613, 1.344, 1.888, 2.272, 2.413]}, "notes_on_the_results": {"remarks": ["HSE06's highest filled and lowest empty levels at Γ, which may be a defect's, lie 5.94, 6.23, 6.02, 6.17 eV apart in the cells. It puts the six levels on each side of the gap 1.19 eV further apart, on average, than r²SCAN+U does.", "Tauc's line is fitted to the cells' mean r²SCAN+U spectrum of independent electrons, raised by that much, where α is 30,000 to 200,000 cm⁻¹. α first reaches 10,000 cm⁻¹ at 6.80 eV and 100,000 cm⁻¹ at 7.65 eV.", "The cells' own indices are 1.654, 1.645, 1.674, 1.674, and those cells' mean density is 3.635 g/cm³."]}, "run_times": ["melt and quench on the learned potential PET-MAD-S 1.6 (with VASP's single points, to correct its pressure), 6 runs (101 to 102 atoms): 3,888 to 6,560 s each on 4 vCPUs (AMD EPYC, Intel Xeon).", "r²SCAN+rVV10 relaxation in VASP, 6 runs (101 to 102 atoms): 327 to 7,518 s each on 16 vCPUs (AMD EPYC, Intel Xeon).", "r²SCAN response to a field in VASP, 4 runs (101 to 102 atoms): 1,160 to 4,040 s each on 16 vCPUs (AMD EPYC, Intel Xeon).", "r²SCAN response to a field in VASP (again, by damped steps, as the Born charges had missed their sum rule), 2 runs (101 to 102 atoms): 2,449 to 3,713 s each on 16 vCPUs (AMD EPYC).", "r²SCAN+rVV10 force constants in VASP, 4 runs (101 to 102 atoms): 761 to 1,357 s each on 16 vCPUs (AMD EPYC).", "r²SCAN+rVV10 elastic constants in VASP, 6 runs (101 to 102 atoms): 1,051 to 1,710 s each on 16 vCPUs (AMD EPYC, Intel Xeon).", "HSE06 levels in VASP, 4 runs (101 to 102 atoms): 239 to 357 s each on 16 vCPUs (AMD EPYC).", "r²SCAN+U levels in VASP, 4 runs (101 to 102 atoms): 162 to 280 s each on 4 vCPUs (AMD EPYC).", "r²SCAN+U optical spectrum in VASP, 4 runs (101 to 102 atoms): 586 to 1,172 s each on 16 vCPUs (AMD EPYC)."]}